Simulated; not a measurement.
{"formula": "Cs2InGaBr6", "space_group": "Fm-3m", "property": "relaxed structure and formation energy", "method": {"name": "r²SCAN+rVV10", "program": "dft"}, "notes": ["The hull is built from a list of measured and predicted phases of these elements, in the same method. Most of those were relaxed by a learned potential and then loosely by DFT, which in a few left the potential's cell as it was.", "The formation energy is relative to bcc Cs, fcc In, α-Ga and solid Br₂.", "Our list of phases has no other structure of this formula, so none was compared.", "The relaxed crystal is itself among the listed phases, one from the Materials Project."], "caution": "Some of these results are doubtful; see the notes after them.", "values": {"formation_energy_eV_per_atom": -1.387, "energy_above_hull_meV_per_atom": 44, "cohesive_energy_eV_per_atom": 3.0, "band_gap_eV": 1.0, "gap_is_direct": false, "least_direct_gap_eV": 1.74, "density_g_per_cm3": 4.45, "volume_Å3_per_atom": 34.72, "magnetic_order": "none", "dimensions_of_bonding": 3, "is_polar": false, "nearest_neighbours_Å": {"In–Br": 2.69, "Ga–Br": 2.89, "Cs–Br": 3.95}, "neighbours": {"Cs": "12 Br at 3.95 Å [CsBr₁₂ cuboctahedron]", "In": "6 Br at 2.69 Å [InBr₆ octahedron]", "Ga": "6 Br at 2.89 Å [GaBr₆ octahedron]", "Br": "1 In at 2.69 Å, 1 Ga at 2.89 Å (In–Br–Ga 180°) and 4 Cs at 3.95 Å"}, "lowest_mixture_of_other_formulas": [{"formula": "Cs3In2Br9", "space_group": "P6_3/mmc", "share_of_atoms": 0.7, "formation_energy_eV_per_atom": -1.537, "structure_is_from": "Alexandria"}, {"formula": "CsGaBr3", "space_group": "P2_1/c", "share_of_atoms": 0.25, "formation_energy_eV_per_atom": -1.422, "structure_is_by_analogy": true}, {"formula": "Ga", "share_of_atoms": 0.05}], "energy_above_that_mixture_meV_per_atom": 44}, "structure": {"cell": {"a": 11.157}, "sites": [["Cs", "8c", 0.25, 0.25, 0.25], ["In", "4a", 0, 0, 0], ["Ga", "4b", 0.5, 0.5, 0.5], ["Br", "24e", 0.2412, 0, 0]], "relaxed_in": "r²SCAN+rVV10", "before_relaxation": {"source": "a calculated one from the Open Quantum Materials Database", "space_group": "P2_1/c", "cell": {"a": 8.084, "b": 8.061, "c": 14.014, "beta": 125.16}, "sites": [["Cs", "4e", 0.2547, 0.0214, 0.7502], ["In", "2a", 0, 0, 0], ["Ga", "2d", 0.5, 0, 0.5], ["Br", "4e", 0.2056, 0.5046, 0.7378], ["Br", "4e", 0.2271, 0.7374, 0.0136], ["Br", "4e", 0.2795, 0.2145, 0.0188]]}}, "notes_on_the_results": {"notes": ["DFT reaches this structure both by itself and after a learned potential has taken the relaxation's first steps. No distortion of lower symmetry was looked for, except any that an order of spins or orbitals brings, so the crystal may be unstable against one.", "The crystal's relaxation began in space group P2_1/c with 20 atoms in the primitive cell, and ended within 0.03 Å of the higher symmetry of space group Fm-3m.", "Through its 6 Br, In shares corners with 6 Ga. Through its 6 Br, Ga shares corners with 6 In. That count leaves out Cs.", "No moments survive from a start with parallel spins.", "The band gap is indirect, from X to L. The least direct gap lies at a point near k = (0.77, 0.38, 0.35). Here k is in the reciprocal axes of the conventional cell.", "At its size, the gap in r²SCAN+rVV10 is typically 20 to 40% too narrow, by our tests, and can be under half the real one."], "on_the_method": {"known_error": "On compounds with a large volume per atom in our tests, it missed measured formation enthalpies by 0.06 eV per atom and volumes by 1.7% on average. Its competing phases and elements may have used any of our builds. Put on one zero, their energies agreed within 0.13 meV per atom in nine of ten, but about one magnetic run in fifty ended in another state."}}, "run_times": {"relaxation_and_ground_state": ["The learned potential PET-MAD, first guess at the structure, which DFT may not use (20 atoms): 11 s on 4 vCPUs (Intel Xeon).", "r²SCAN+rVV10 single point, 2 runs (20 atoms, 18 k-points, spin-polarised): 10 s each on 16 vCPUs (Intel Xeon).", "r²SCAN+rVV10 single point (10 atoms, 3×3×3 k-mesh, spin-polarised): 16 s on 4 vCPUs (Intel Xeon).", "r²SCAN+rVV10 relaxation, 4 runs: from 7 s (10 atoms, 5×5×5 k-mesh, 2 steps) to 17 s (20 atoms, 18 k-points, 7 steps) on 16 vCPUs (Intel Xeon), summing to 53 s.", "r²SCAN+rVV10 relaxation (10 atoms, 3×3×3 k-mesh, 5 steps): 11 s on 4 vCPUs (Intel Xeon).", "r²SCAN+rVV10 single point with band energies, 3 runs (10 atoms, 3×3×3 k-mesh): from 11 s (bands at 18 k-points) to 19 s (bands at 15 k-points) on 4 vCPUs (Intel Xeon), summing to 49 s.", "Together these used 25 vCPU-minutes."]}}